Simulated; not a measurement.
{"formula": "HfTi2Nb", "space_group": "P4/mmm", "property": "magnetic ground state among collinear orders", "method": {"name": "r²SCAN", "program": "dft", "known_error": "On metals with no moment on V to Ni or in an f shell in our tests, it told rightly whether a magnet has a net moment or is an antiferromagnet in 4 of 7, gave moments to 7 of 18 that have no magnetic order, and made weak magnets' moments several times too large. Its competing phases and elements may have used any of our builds. Put on one zero, their energies agreed within 0.13 meV per atom in nine of ten, but about one magnetic run in fifty ended in another state."}, "notes": ["The moments are spins alone, and a site's is that within a sphere whose radius is about 0.4 of its atom's shortest bond.", "The values with spin–orbit coupling rest on a further run, with no atom moved and the spins started along c. All the others leave it out.", "r²SCAN can give a metal moments that are too large, or that the real one lacks, and can choose the wrong order."], "caution": "Some of these results are doubtful; see the notes after them.", "structure": {"cell": {"a": 3.367, "c": 6.71}, "sites": [["Hf", "1a", 0, 0, 0], ["Ti", "2h", 0.5, 0.5, 0.2758], ["Nb", "1b", 0, 0, 0.5]], "relaxed_in": "r²SCAN", "starting_structure": "a calculated one from the Alexandria database"}, "values": {"magnetic_order": "antiferromagnetic", "kind_of_order_is_decided_in_this_method": true, "net_moment_μB_per_formula_unit": 0.0, "site_moments_μB": {"Ti": [1.12, -1.12]}, "with_spin_orbit": {"sizes_of_spin_moments_μB": {"Ti": 1.11}}, "without_it_on_the_same_k_points": {"sizes_of_spin_moments_μB": {"Ti": 1.12}}, "list_of_orders": [{"order": "the ground state's order (spins opposed in all of the Ti–Ti pairs at 3.01 Å, all at 3.37 Å and all at 3.70 Å)", "energy_meV_per_magnetic_atom": -107}, {"order": "spins opposed in all of the Ti–Ti pairs at 3.01 Å, none at 3.37 Å and none at 3.70 Å (0.2 μB on Hf and 0.5 μB on Ti)", "energy_meV_per_magnetic_atom": -1.9}, {"order": "parallel spins (0.1 μB on Hf and 0.2 μB on Ti)", "energy_meV_per_magnetic_atom": 0}, {"order": "spins opposed in all of the Ti–Ti pairs at 3.01 Å, none at 3.37 Å and all at 3.70 Å (0.3 μB on Ti)", "energy_meV_per_magnetic_atom": 0.4}]}, "ground_state": {"method": "r²SCAN", "program": "dft", "energy_above_hull_meV_per_atom": 49}, "notes_on_the_results": {"notes": ["By their coarse meshes of k-points, the list's energies can be several meV off.", "Spins are opposed in all of the Ti–Ti pairs at 3.01 Å and in all at 3.37 Å. The spins form alternating (112) layers, 1.9 Å apart.", "This is the lowest state found from 19 collinear starts. The list's distances and energies, per Ti, are from rougher runs with fewer k-points, on one structure close to the final one. With the two compared states relaxed and with the full k-points, this state lies 80 meV per Ti below the state without moments. The list leaves out further states, from +1.3 up."]}}